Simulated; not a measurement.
{"formula": "YMgInS4", "space_group": "Imma", "property": "band gap", "method": {"name": "HSE06, without phonons or spin–orbit coupling, but for the values that name the coupling", "program": "dft", "known_error": "In our tests on 150 semiconductors to which it gave 1 to 4 eV, HSE06 missed the measured gap by 0.3 eV on average, and was up to about 1 eV too narrow in ionic ones."}, "values": {"band_gap_eV": 1.72, "gap_type": "direct", "valence_top_at": "Γ", "conduction_bottom_at": "Γ", "least_direct_gap_eV": 1.72, "band_gap_with_spin_orbit_eV": 1.69}, "structure": {"cell": {"a": 7.718, "b": 7.772, "c": 10.917}, "sites": [["Y", "4a", 0, 0, 0], ["Mg", "4c", 0.25, 0.25, 0.25], ["In", "4e", 0, 0.25, 0.6317], ["S", "8h", 0, 0.0213, 0.2485], ["S", "8i", 0.2446, 0.25, 0.0089]], "relaxed_in": "r²SCAN", "starting_structure": "a calculated one from the Alexandria database"}, "ground_state": {"method": "r²SCAN", "program": "dft", "energy_above_hull_meV_per_atom": 28, "band_gap_eV": 1.2, "magnetic_order": "none"}, "notes_on_the_results": {"notes": ["The gap with spin–orbit coupling is HSE06's, less the 0.03 eV that the coupling takes from the gap in r²SCAN on this structure."]}, "run_times": {"this_property": ["HSE06 single point with band energies (14 atoms, 48 k-points, bands at 2 k-points): 33 s on 16 vCPUs (AMD EPYC).", "r²SCAN+SOC single point with band energies (14 atoms, 3×3×3 k-mesh, with a search for the band edges over many further k-points): 15 s on 16 vCPUs (AMD EPYC).", "Together these used 13 vCPU-minutes.", "Of these, the runs added for a study of the band edges with spin–orbit coupling (methods run: r²SCAN+SOC) used 4.0 vCPU-minutes.", "A calculation may also rest on runs that weren't added for it."]}}